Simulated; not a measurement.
{"formula": "SrPt5Ga2", "space_group": "Immm", "property": "relaxed structure and formation energy", "method": {"name": "r²SCAN", "program": "our DFT code", "known_error": "On alloys and other crystals with few anions or none in our tests, it missed measured formation enthalpies by 0.05 eV per atom and volumes by 1.5% on average. Its competing phases and elements may have used any of our builds. Put on one zero, their energies agreed within 0.13 meV per atom in nine of ten, but about one magnetic run in fifty ended in another state."}, "notes": ["A learned potential took the relaxation's first steps, and DFT finished it. No distortion of lower symmetry was looked for, except any that an order of spins or orbitals brings, so the crystal may be unstable against one.", "The values with spin–orbit coupling rest on a further run, with no atom moved. All the others leave it out. In our tests on six compounds, our DFT code and VASP differed by 0.01 eV per atom on average in the coupling's effect on the formation energy.", "The hull is built from a list of measured and predicted phases of these elements, in the same method. Most of those were relaxed by a learned potential and then loosely by DFT, which in a few left the potential's cell as it was.", "In our tests the cohesive energies of 22 transition metals missed by 0.4 eV per atom on average, and a compound carries its elements' errors in proportion.", "The states at the Fermi level are averaged over about 0.1 eV.", "A label such as Pt1 counts that element's sites, in the structure's order.", "The formation energy is relative to fcc Sr (ferromagnetic in r²SCAN, unlike the real metal; the moments lower that metal by about 8 meV per Sr atom), fcc Pt and α-Ga.", "Our list of phases has no other structure of this formula, so none was compared."], "structure": {"cell": {"a": 3.951, "b": 7.188, "c": 10.003}, "sites": [["Sr", "2a", 0, 0, 0], ["Pt", "2d", 0.5, 0, 0.5], ["Pt", "8l", 0, 0.1946, 0.3539], ["Ga", "4j", 0.5, 0, 0.2548]], "relaxed_in": "r²SCAN", "before_relaxation": {"source": "a calculated one from the Alexandria database", "space_group": "Immm", "cell": {"a": 3.975, "b": 7.294, "c": 10.046}, "sites": [["Sr", "2a", 0, 0, 0], ["Pt", "2d", 0.5, 0, 0.5], ["Pt", "8l", 0, 0.1944, 0.354], ["Ga", "4j", 0.5, 0, 0.2532]]}}, "values": {"formation_energy_eV_per_atom": -0.747, "energy_above_hull_meV_per_atom": 22, "cohesive_energy_eV_per_atom": 5.23, "band_gap_eV": 0.0, "states_at_fermi_level_per_eV_per_atom": 0.31, "unenhanced_sommerfeld_coefficient_mJ_per_K2_per_mol_of_atoms": 0.73, "density_g_per_cm3": 14.06, "volume_Å3_per_atom": 17.75, "magnetic_order": "none", "formation_energy_with_spin_orbit_eV_per_atom": -0.708, "band_gap_with_spin_orbit_eV": 0.0, "states_at_fermi_level_with_spin_orbit_per_eV_per_atom": 0.32, "dimensions_of_bonding": 3, "is_polar": false, "nearest_neighbours_Å": {"Pt–Ga": 2.45, "Sr–Ga": 3.22}, "neighbours": {"Sr": "4 Ga at 3.22 Å and 10 Pt (8 at 3.29 and 2 at 3.59 Å)", "Pt1": "2 Ga at 2.45 Å (180° apart), 8 Pt at 2.83 Å and 2 Sr at 3.59 Å", "Pt2": "3 Ga (1 at 2.45 and 2 at 2.62 Å), 6 Pt at 2.80 to 2.98 Å and 2 Sr at 3.29 Å", "Ga": "7 Pt (3 at 2.45 and 4 at 2.62 Å) and 2 Sr at 3.22 Å"}, "shortest_distances_of_other_pairs_Å": {"Sr–Sr": 3.95, "Ga–Ga": 3.95}, "lowest_mixture_of_other_formulas": [{"formula": "SrPt3Ga2", "space_group": "P6/mmm", "share_of_atoms": 0.417, "formation_energy_eV_per_atom": -0.947, "structure_is_by_analogy": true}, {"formula": "Pt2Ga", "space_group": "Pnma", "share_of_atoms": 0.333, "formation_energy_eV_per_atom": -0.576, "structure_is_by_analogy": true}, {"formula": "Sr2Pt7", "space_group": "R-3m", "share_of_atoms": 0.25, "formation_energy_eV_per_atom": -0.725, "structure_is_from": "Alexandria"}], "energy_above_that_mixture_meV_per_atom": 22}, "notes_on_the_results": {"notes": ["The relaxed crystal is itself among the listed phases, one from Alexandria.", "No lower state came from starting with parallel spins."]}, "run_times": {"relaxation_and_ground_state": ["The learned potential PET-MAD, first guess at the structure, which DFT may not use (8 atoms): 14 s on 4 vCPUs (AMD EPYC).", "Our DFT code, r²SCAN single point, 5 runs (8 atoms): from 5 s (288 k-points, light settings) to 16 s (640 k-points) on 4 vCPUs, summing to 51 s.", "Our DFT code, r²SCAN relaxation (8 atoms, 288 k-points, 5 steps): 16 s on 4 vCPUs (Intel Xeon 6975P-C).", "Our DFT code, r²SCAN single point with band energies (8 atoms, 320 k-points, bands at 286 k-points): 33 s on 4 vCPUs (Intel Xeon 6975P-C).", "Our DFT code, r²SCAN single point with density of states (8 atoms, 135 k-points, 1,080-point k-mesh for the density of states): 19 s on 4 vCPUs (Intel Xeon 6975P-C).", "Our DFT code, r²SCAN+SOC single point with density of states (8 atoms, 135 k-points, 1,080-point k-mesh for the density of states): 53 s on 4 vCPUs (Intel Xeon 6975P-C).", "Together these used 12 vCPU-minutes."]}}